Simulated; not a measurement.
{"formula": "CuAlSeS", "space_group": "Cc", "property": "refractive index and optical absorption", "method": {"name": "r²SCAN by independent particles, moved to HSE06's gap, without excitons, local fields, phonons or spin–orbit coupling", "program": "dft", "known_error": "In our tests on 54 crystals with direct gaps over 1.2 eV, it missed the refractive index measured below the gap by 3% on average, while Abbe numbers were about a quarter too high, and absorption near the edge was often only half the measured."}, "notes": ["The onsets share the error of HSE06's gap. In our tests on 80 compounds of Cu or Ag, HSE06 missed the measured gap by 0.35 eV on average, and was usually too narrow.", "The remaining notes are on the crystal's structure and ground state.", "r²SCAN puts Cu's and Ag's filled d levels too high, so such a compound's gap is typically 0.6 to 1.1 eV too narrow, and can close."], "structure": {"cell": {"a": 7.699, "b": 7.698, "c": 6.584, "beta": 125.29}, "sites": [["Cu", "4a", 0, 0.1403, 0], ["Al", "4a", 0.0209, 0.3812, 0.5003], ["Se", "4a", 0.1401, 0.1245, 0.7501], ["S", "4a", 0.1361, 0.3801, 0.2506]], "relaxed_in": "r²SCAN", "starting_structure": "a calculated one from the Open Quantum Materials Database"}, "values": {"refractive_index_at_long_wavelengths": 2.45, "electronic_permittivity": 6.0, "refractive_index_at_589_nm": 2.59, "refractive_index_at_589_nm_by_polarisation": {"along c": 2.56, "along b": 2.59, "perpendicular to the bc plane": 2.61}, "birefringence_at_long_wavelengths": 0.04, "birefringence_at_589_nm": 0.046, "abbe_number": null, "onset_of_direct_absorption_at_1_per_μm_eV": 2.89, "onset_above_band_gap_eV": 0.21, "onset_of_direct_absorption_at_10_per_μm_eV": 3.89, "direct_absorption_at_589_nm_per_μm": 0, "efficiency_of_an_ideal_solar_cell_0.5_μm_thick_by_direct_absorption_percent": 6.4}, "ground_state": {"method": "r²SCAN", "program": "dft", "energy_above_hull_meV_per_atom": 5, "magnetic_order": "none"}, "notes_on_the_results": {"notes": ["Every transition is moved up by 0.81 eV, which makes the least direct gap 2.69 eV, as in HSE06. That is also its band gap.", "The transition across r²SCAN's least direct gap, at Γ, is allowed: its Kane energy 2|p|²/m is 1.69 eV, as a mean over polarisations.", "Some polarisation reaches 1 per μm at 2.72 eV, and at 2.96 eV all of them do, a spread of 0.24 eV. The first polarisation lies at 58° from c and the last at 23° from a, 90° apart.", "Up to 10 eV, the mean ε₂, smoothed, has peaks of 8.2 at 5.3 eV and 11 at 7.8 eV.", "The mean index rises by 0.1240 from 656 to 486 nm, for an Abbe number of 12.8, which doesn't count, since the crystal absorbs at or near those wavelengths.", "Sunlight (AM1.5G) offers 4.1 mA/cm² above the band gap of 2.69 eV, of which a film 500 nm thick on a mirror, with no reflection at its front, absorbs 2.9. With only the radiative loss of a perfect absorber with that gap, a film's efficiency would be 6.4%."]}, "run_times": {"this_property": ["HSE06 single point with band energies (8 atoms, 60 k-points, bands at 1 k-point): 24 s on 16 vCPUs (AMD EPYC).", "r²SCAN single point with independent-particle optics, 2 runs (8 atoms, 5×5×5 k-mesh): 14 s (1 k-point for the optics, 14 empty bands) and 4.3 min (32 empty bands) on 4 vCPUs (AMD EPYC).", "Together these used 24 vCPU-minutes."]}}